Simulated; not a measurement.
{"formula": "TaN", "space_group": "P-62m", "property": "core-level shift in X-ray photoemission", "of": {"line": "Ta 4f", "reference": "tantalum, in space group 229"}, "method": {"name": "r²SCAN without spin–orbit coupling, with a core electron lifted to the Fermi level on one atom in a supercell of 54 atoms, and the valence electrons relaxed (ΔSCF). Our own script subtracts the reference crystal's result", "program": "VASP 6.6.1", "known_error": "In our tests on 43 lines of metals it missed the measured shifts by 0.3 eV on average, and Pd's and Pt's in intermetallics were about 0.6 too high."}, "notes": ["The sites of Ta are numbered as the structure lists them, and a value without a site is the mean over its atoms.", "A positive shift is a higher binding energy than the reference's. The initial-state part is from the level's depth in the ground state, and the screening part is positive where the hole is screened less well than in the reference. Satellites, vibrations and surfaces are left out.", "The level's depth is from the crystal's own cell, and the screening part from two runs of the supercell with the same settings, with the hole and without. There the hole's atom is a species of its own, and the others may have softer PAW files.", "The reference was calculated at its measured structure."], "structure": {"cell": {"a": 5.201, "c": 2.908}, "sites": [["Ta", "1a", 0, 0, 0], ["Ta", "2d", "1/3", "2/3", 0.5], ["N", "3f", 0.3923, 0, 0]], "relaxed_in": "r²SCAN", "starting_structure": "a measured one from the Crystallography Open Database"}, "values": {"binding_energy_from_the_fermi_level_eV": 24.19, "binding_energy_shift_eV": 2.59, "initial_state_part_eV": 2.27, "screening_part_eV": 0.32, "binding_energy_from_the_fermi_level_by_site_eV": {"Ta1": 23.7, "Ta2": 24.43}, "binding_energy_shift_by_site_eV": {"Ta1": 2.1, "Ta2": 2.83}, "initial_state_part_by_site_eV": {"Ta1": 1.84, "Ta2": 2.48}, "screening_part_by_site_eV": {"Ta1": 0.26, "Ta2": 0.35}, "counted_from": "the Fermi level", "reference_counted_from": "the Fermi level"}, "ground_state": {"method": "r²SCAN", "program": "our DFT code", "energy_above_hull_meV_per_atom": 0, "magnetic_order": "none"}, "run_times": {"this_property": ["VASP, r²SCAN ground state with its core levels, 2 runs: 19 s (1 atom, 23×23×23 k-mesh) and 32 s (6 atoms, 1,700 k-points) on 16 vCPUs (AMD EPYC).", "VASP, r²SCAN ΔSCF core-level binding energy from a ground state and a core-hole run, 3 runs (4×4×4 k-mesh): from 5.0 min (27 atoms) to 14 min (54 atoms) on 16 vCPUs, summing to 27 min.", "Together these used 7.3 vCPU-hours.", "Its runs, timed or not, include those on its reference."]}}